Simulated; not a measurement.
{"formula": "Ac2SF4", "space_group": "R-3m", "property": "Bader charges", "method": {"name": "r²SCAN, with Bader's analysis of the density", "program": "our DFT code", "known_error": "In our tests on over 100 crystals, our DFT code's and VASP's mean charges of an element differed by 0.01 e in the median, and by about 0.3 e at most, in perchlorates, where our DFT code's match a calculation with all the electrons."}, "notes": ["A Bader charge is not an oxidation state: in a salt it's usually smaller, and in an alloy it also counts how the atoms share the space.", "Our own script averages the atoms' charges, and gives any maximum of the density on a bond between two like atoms of a non-metal or metalloid to those atoms.", "The values leave out spin–orbit coupling.", "The remaining notes are on the crystal's structure and ground state.", "The gap of a halide in r²SCAN is typically 25 to 35% too narrow, by our tests."], "values": {"mean_charges_e": {"Ac": 2.39, "S": -1.42, "F": -0.84}, "mean_basin_volumes_Å3": {"Ac": 21.1, "S": 31.0, "F": 12.9}}, "structure": {"cell": {"a": 4.302, "c": 23.337}, "sites": [["Ac", "6c", 0, 0, 0.2457], ["S", "3a", 0, 0, 0], ["F", "6c", 0, 0, 0.138], ["F", "6c", 0, 0, 0.4295]], "relaxed_in": "r²SCAN", "starting_structure": "a calculated one from the Alexandria database"}, "ground_state": {"method": "r²SCAN", "program": "our DFT code", "energy_above_hull_meV_per_atom": 0, "magnetic_order": "none"}, "run_times": {"this_property": ["Our DFT code, r²SCAN single point with Bader charges (7 atoms, 392 k-points): 7 s on 4 vCPUs (AMD EPYC)."]}}